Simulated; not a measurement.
{"formula": "Na3Pr2TbTe6", "space_group": "C2/m", "property": "Bader charges", "method": {"name": "r²SCAN+rVV10, with Bader's analysis of the density", "program": "our DFT code", "known_error": "In our tests on ten compounds of lanthanides with 4f in the core, our DFT code's charge on the lanthanide was 0.03 to 0.08 e higher than VASP's, and no other element's differed by more."}, "notes": ["A Bader charge is not an oxidation state: in a salt it's usually smaller, and in an alloy it also counts how the atoms share the space.", "Our own script averages the atoms' charges, and gives any maximum of the density on a bond between two like atoms of a non-metal or metalloid to those atoms.", "The values leave out spin–orbit coupling.", "The remaining notes are on the crystal's structure and ground state.", "Pr and Tb are calculated as trivalent, with their 4f electrons held in the core, so those moments and levels are left out. Their PAW files are pslibrary's, regenerated with an added f projector that was set by agreement with VASP.", "The gap in r²SCAN+rVV10 is typically 20 to 30% too narrow, by our tests.", "With spin–orbit coupling a gap in r²SCAN+rVV10 is usually too narrow, so it needn't be nearer the real one than the gap without.", "The ground state's values with spin–orbit coupling are our DFT code's without it, plus the changes that VASP finds in r²SCAN, since our DFT code can't add it with our PAW files that hold 4f electrons in the core."], "caution": "The crystal's structure or ground state is in some doubt; see the notes after the results.", "structure": {"cell": {"a": 7.795, "b": 13.502, "c": 7.877, "beta": 109.27}, "sites": [["Na", "2a", 0, 0, 0], ["Na", "4g", 0, 0.3308, 0], ["Pr", "4h", 0, 0.1663, 0.5], ["Tb", "2d", 0, 0.5, 0.5], ["Te", "4i", 0.256, 0, 0.742], ["Te", "8j", 0.2431, 0.3374, 0.742]], "relaxed_in": "r²SCAN+rVV10", "starting_structure": "a calculated one from the Alexandria database"}, "values": {"mean_charges_e": {"Na": 0.86, "Pr": 1.78, "Tb": 1.79, "Te": -1.32}, "mean_basin_volumes_Å3": {"Na": 10.2, "Pr": 22.0, "Tb": 18.5, "Te": 49.7}}, "ground_state": {"method": "r²SCAN+rVV10", "program": "our DFT code", "energy_above_hull_meV_per_atom": 2, "magnetic_order_without_4f_moments": "none"}, "notes_on_the_results": {"notes": ["The remaining notes are on the crystal's structure and ground state.", "The ground state's band edges weren't searched for again with spin–orbit coupling, so its gap with that may be too wide."]}, "run_times": {"this_property": ["Our DFT code, r²SCAN+rVV10 single point with Bader charges (12 atoms, 108 k-points): 19 s on 16 vCPUs (Intel Xeon)."]}}